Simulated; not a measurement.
{"formula": "Mn3Ni2", "space_group": "P4/mmm", "property": "lattice thermal conductivity", "of": {"temperature_K": 600}, "method": {"name": "the phonons' Boltzmann equation with three-phonon, four-phonon and isotope scattering but none by electrons or spins, and wave-like tunnelling between branches, on forces from r²SCAN", "program": "The DFT code, phono3py 4.13 and FourPhonon 1.3, with our own scripts for the force constants", "known_error": "In our test on six metals, against the lattice's part in published calculations that have the electrons' scattering, three came within 15% and three were about 2 to 4 times too high, and four carbides and nitrides that we checked for their high values were 4 to 9 times too high."}, "notes": ["Its metals are perfectly ordered here, and a real alloy of them may not be. The conductivity is the ordered model's. Scattering by disorder is left out, so the disordered alloy's may be several times lower, above all where it mixes unlike masses.", "The conductivity is a mean over directions, for the perfect lattice as it is at 0 K, whether or not that survives to this temperature.", "The force constants were fitted to the forces in 82 randomly displaced supercells, without the long-range forces of Born charges, which need a gap.", "In r²SCAN the crystal has no gap, or one of under 0.1 eV. Heat that electrons carry, which is most of a good metal's, is left out, and so is their scattering of phonons. In our test, InAs, InSb and black phosphorus, whose calculated gaps are under 0.1 eV, came within 13% of their measured conductivities. Cu, TiC and θ-TaN came within 15% of the lattice's part in published calculations that have that scattering, but W was 4 times as high. Al was about 2 to 3.5 times as high as published even without it.", "The strongest bonds set the cubic forces' share, which says little of a loosely held atom.", "The carriers' medians are weighted by the heat that each mode carries, and that of the free path needn't be the product of the other two. These medians follow whichever modes still carry the heat, so more scattering can raise them.", "Branches are counted from the lowest at each wavevector.", "The phonons' mesh has 867 wavevectors, and a listed mode's share of the heat is that of all its equivalent wavevectors together. The modes nearest Γ also stand for the longer waves that the mesh misses, so their shares, and those of the lowest frequencies, depend on the mesh. The four-phonon rates are sampled at random, so the lifetime and share of a mode that is scattered mostly that way can be far off.", "Tunnelling between branches is in the conductivity, and is left out of the shares of the heat and of the medians. Tunnelling isn't calculated again for any figure in grains, with one isotope or without four-phonon scattering.", "The grains' walls are taken to scatter every phonon.", "The heat capacity and the diffusivity too are the vibrations' alone.", "The supercells' electrons are smeared by 0.2 eV, which weakens any anomaly that comes from the Fermi surface.", "Wavevectors q are in the reciprocal axes of the conventional cell.", "The remaining notes are on the crystal's structure and ground state.", "r²SCAN can give a metal moments that are too large, or that the real one lacks, and can choose the wrong order.", "r²SCAN's large moments on Mn made several metals' volumes over 5% too large in our tests."], "values": {"conductivity_W_per_m_K": 6.4, "conductivity_by_axis_W_per_m_K": {"a": 7.4, "b": 7.4, "c": 4.3}, "isotopically_pure_conductivity_W_per_m_K": 6.5, "conductivity_in_100_nm_grains_W_per_m_K": 5.6, "lattice_thermal_diffusivity_mm2_per_s": 2.0, "isochoric_heat_capacity_MJ_per_m3_K": 3.15, "heat_carriers": {"median_free_path_nm": 7.0, "median_speed_km_per_s": 2.6, "median_lifetime_ps": 2.9, "percent_of_heat_capacity_that_carries_half_the_heat": 6.3}, "frequency_below_which_heat_is_carried_cm-1": {"50%": 129, "90%": 196}, "percent_of_heat_by_frequency_cm-1": {"0 to 50": 14, "50 to 75": 9, "75 to 100": 10, "100 to 125": 14, "125 to 150": 18, "150 to 175": 15, "175 to 200": 11, "200 to 225": 5, "over 225": 4}, "percent_of_heat_by_branch": {"1": 7, "2": 9, "3": 12, "4": 7, "5": 9, "6": 7, "7 to 30": 49}, "modes_that_carry_the_most_heat": [{"branch": 3, "at": "q = (1/17, 0, 0)", "equivalent_wavevectors": 4, "frequency_cm-1": 35, "speed_km_per_s": 5.1, "lifetime_ps": 27, "percent_of_heat": 3.0}, {"branch": 3, "at": "q = (0, 0, 1/3)", "equivalent_wavevectors": 2, "frequency_cm-1": 32, "speed_km_per_s": 4.1, "lifetime_ps": 29, "percent_of_heat": 1.3}, {"branch": 1, "at": "q = (1/17, 0, 0)", "equivalent_wavevectors": 4, "frequency_cm-1": 25, "speed_km_per_s": 3.7, "lifetime_ps": 22, "percent_of_heat": 1.3}, {"branch": 4, "at": "q = (1/17, 0, 1/3)", "equivalent_wavevectors": 8, "frequency_cm-1": 59, "speed_km_per_s": 4.9, "lifetime_ps": 6.3, "percent_of_heat": 1.3}, {"branch": 3, "at": "q = (1/17, 1/17, 0)", "equivalent_wavevectors": 4, "frequency_cm-1": 54, "speed_km_per_s": 5.5, "lifetime_ps": 8.6, "percent_of_heat": 1.0}, {"branch": 2, "at": "q = (1/17, 0, 0)", "equivalent_wavevectors": 4, "frequency_cm-1": 26, "speed_km_per_s": 3.9, "lifetime_ps": 14, "percent_of_heat": 1.0}, {"branch": 9, "at": "q = (2/17, 1/17, 1/3)", "equivalent_wavevectors": 16, "frequency_cm-1": 119, "speed_km_per_s": 4.8, "lifetime_ps": 3.7, "percent_of_heat": 1.0}, {"branch": 2, "at": "q = (1/17, 0, 1/3)", "equivalent_wavevectors": 8, "frequency_cm-1": 38, "speed_km_per_s": 3.7, "lifetime_ps": 8.0, "percent_of_heat": 0.9}], "heat_capacity_weighted_anharmonic_linewidth_percent_of_frequency": 1.6, "cubic_forces_at_classical_thermal_displacements_percent_of_harmonic": 21, "four_phonon_percent_of_heat_carrying_phonons_scattering": 15, "tunnelling_percent_of_conductivity": 8}, "structure": {"cell": {"a": 2.893, "c": 15.385}, "sites": [["Mn", "1a", 0, 0, 0], ["Mn", "1d", 0.5, 0.5, 0.5], ["Mn", "2g", 0, 0, 0.1921], ["Mn", "2g", 0, 0, 0.3863], ["Ni", "2h", 0.5, 0.5, 0.0957], ["Ni", "2h", 0.5, 0.5, 0.288]], "relaxed_in": "r²SCAN", "starting_structure": "a guess, made by putting other elements into another crystal's structure, and relaxing or resizing it with learned potentials"}, "ground_state": {"method": "r²SCAN", "program": "dft", "energy_above_hull_meV_per_atom": 0, "magnetic_order": "ferrimagnetic"}, "notes_on_the_results": {"notes": ["The forces are those of its ferrimagnetic order at 0 K. Heat that the spins carry is left out, and so is their scattering of phonons.", "The conductivity would be 22% higher without four-phonon scattering, and 4% lower in the relaxation-time approximation.", "Our own correction for the longest sound waves, which phono3py's mesh samples poorly, gives 5% of the conductivity.", "A separate calculation of its harmonic spectrum, by frozen waves, found no imaginary mode at its own wavevectors."]}, "run_times": {"this_property": ["Drawing of randomly displaced supercells: 1 s on 4 vCPUs (AMD EPYC).", "r²SCAN single point, 86 runs (spin-polarised): from 1.9 min (30 atoms, 48 k-points) to 60 min (50 atoms, 108 k-points) on 16 vCPUs, summing to 13 h.", "phono3py and FourPhonon, phonon Boltzmann transport with three-phonon scattering and randomly sampled four-phonon processes, after a fit of force constants to given forces (10 atoms, 867 three-phonon q-points): 3.5 min on 16 vCPUs (AMD EPYC).", "Together these used 203 vCPU-hours."]}}